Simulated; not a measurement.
{"formula": "LaBiO4", "space_group": "C2/c", "property": "point defect", "of": {"defect": "interstitial Bi"}, "method": {"name": "DD-RSH-CAM supercell at one k-point, with the atoms held where r²SCAN left them after a search in PBEsol, and corrected for its size", "program": "VASP 6.6.1, with our DFT code for the band gap and the permittivities, and pydefect 0.10.1 for the correction", "known_error": "This sort of defect wasn't checked systematically, but donors' levels deeper than 0.1 eV were 0.4 eV from measured ones on average, and anion vacancies' 0.2 eV."}, "notes": ["Charges from +5 to +1 were calculated, in a supercell of 60 atoms whose images lie 10.5 Å apart. There, at one mean-value k-point, away from Γ, VASP relaxed 20 defect structures with PBEsol, and then, with r²SCAN, the best at each charge that the defect held. A relaxation stops, often at its first step in the second functional, once it is predicted to gain under 4 meV more in the first or 8 meV in the second, and that gain is counted. One that runs out of steps may have up to 50 meV left. The size correction (after Kumagai and Oba) uses a static permittivity of 14 to 22 by axis.", "Only its likeliest places were calculated, so a lower one may have been missed. Only the nearest neighbours are listed, so longer bonds may be left out.", "In our tests on nine oxides of Zn, Cd or main-group metals, DD-RSH-CAM's gap was always wider than the measured one, by 0.7 eV on average. So this gap may be too wide, and levels may lie nearer one edge or both than is given.", "The remaining notes are on the crystal's structure and ground state.", "The gap in r²SCAN is typically 20 to 30% too narrow, by our tests."], "caution": "Some of these results are doubtful; see the notes after them.", "values": {"host_band_gap_eV": 3.43, "stable_charges": null, "transition_levels": [{"charges": "+5/+3", "above_valence_band_eV": null, "below_conduction_band_eV": null}, {"charges": "+3/+1", "above_valence_band_eV": 2.65, "below_conduction_band_eV": 0.78}, {"charges": "+1/0", "above_valence_band_eV": null, "below_conduction_band_eV": null}]}, "structure": {"cell": {"a": 7.433, "b": 11.575, "c": 5.333, "beta": 128.98}, "sites": [["La", "4e", 0, 0.139, 0.25], ["Bi", "4e", 0, 0.5952, 0.25], ["O", "8f", 0.159, 0.2882, 0.6624], ["O", "8f", 0.2306, 0.4706, 0.2215]], "relaxed_in": "r²SCAN", "starting_structure": "a calculated one from the Open Quantum Materials Database"}, "ground_state": {"method": "r²SCAN", "program": "our DFT code", "energy_above_hull_meV_per_atom": 18, "magnetic_order": "none"}, "notes_on_the_results": {"notes": ["VASP then ran DD-RSH-CAM on five of the defect's structures and on the perfect cell, with the atoms held. Those are the states that were stable in r²SCAN or might become so, and the hybrid hasn't tested any other charge. The valence-band top is the perfect cell's highest level, moved by r²SCAN's step from its k-point to the true top, and the gap of 3.4 eV is DD-RSH-CAM's by our DFT code. These values leave out spin–orbit coupling, which widens the ground state's gap by 0.03 eV. DD-RSH-CAM's share of exact exchange falls from 100% at short range to 20% at long range, which is the inverse of the crystal's electronic permittivity, and is half way between at 0.4 Å.", "The study in r²SCAN has these doubts. At a charge of +5, but for the move of the valence-band top to HSE06's, holes are bound hardly more deeply than in the perfect crystal, if at all, and may lie on the host. So that charge isn't counted. Whether a charge more positive than +3 is stable isn't known, since that turns on an energy that this method can't give. No charge more negative than +1 was calculated. The defect may rearrange again to take more carriers, so which of those are stable isn't known. The hybrid ran only on its structures, so a level beside a charge of +5 and 0 isn't settled here either.", "As the Fermi level rises through the gap, the defect's charge seems to go from +5 to +3, then +1, then 0. (+5/+3) isn't settled, and came out 1.88 eV above the valence-band top and 1.56 eV below the conduction-band bottom. It takes more than one electron at once (negative U), and there the charge +4 lies 0.33 eV higher. (+3/+1) lies 2.65 eV above the valence-band top and 0.78 eV below the conduction-band bottom. It takes more than one electron at once (negative U), and there the charge +2 lies 0.18 eV higher. (+1/0) is shallow: no supercell had that charge, and a hydrogen-like model with a calculated band mass of 0.44 free-electron masses binds it by roughly 0.02 eV. No negative state was found to be stable in the gap.", "Counting from the valence-band top, the study from r²SCAN's energies, in HSE06's gap of 2.5 eV, has (+5/+3) at 1.01 eV; (+3/+1) at 1.90 eV; (+1/0) shallow, about 0.02 eV from the conduction-band bottom by a hydrogen-like model. That puts (+5/+3) 1.45 eV and (+3/+1) 0.56 eV below HSE06's conduction-band bottom. Not all of that study's levels are settled.", "At a charge of +3, it has 6 O at 2.12 to 2.53 Å. At a charge of +1, it has 4 O at 2.10 to 2.33 Å. At a charge of +5, it has 6 O at 2.05 to 2.17 Å.", "At a charge of +5, DD-RSH-CAM leaves a force of 0.9 eV/Å, net of any in the perfect cell, on an atom, so that state might gain up to some tenths of an eV by relaxing.", "At a charge of +5 at least one starting structure didn't settle, or rearranged the whole cell, and is left out. No run was made at a charge of 0, so a deeper state there isn't ruled out. No run was made at a negative charge, since the search stops where PBEsol shows no level of the defect's own for more electrons, so such a state isn't ruled out. At a charge of +5 the correction for the cell's size is 4.5 eV. It takes the charge as a point, and hasn't been tested here at so high a charge, so what rests on that state is less sure than usual. No search was made for a distortion that traps its electron on the host's atoms, and one so light is taken to stay free.", "The remaining notes are on the crystal's structure and ground state.", "The crystal lies 18 meV per atom above another structure of this formula, one from our own calculations in space group P2_1/c."]}, "run_times": {"this_property": ["Our DFT code, r²SCAN DFPT permittivity and Born charges with their ground state (12 atoms, 90 k-points, further k-points of its own for the field's response): 47 s on 16 vCPUs (AMD EPYC).", "Our DFT code, RPA@r²SCAN dielectric matrix at one q-point with its ground state (12 atoms, 4 k-points, 744 empty bands, 150 eV screening cutoff): 17 s on 16 vCPUs (AMD EPYC).", "Our DFT code, DD-RSH-CAM single point (12 atoms, 90 k-points): 78 s on 16 vCPUs (AMD EPYC).", "Our DFT code, DD-RSH-CAM's screened stand-in single point with band energies (12 atoms, 90 k-points, bands at 1 k-point): 2.0 min on 16 vCPUs (AMD EPYC).", "Our DFT code, r²SCAN single point (12 atoms, 48 k-points): 10 s on 4 vCPUs (AMD EPYC).", "Our DFT code, HSE06 single point with band energies (12 atoms, 90 k-points, bands at 1 k-point): 98 s on 16 vCPUs (AMD EPYC).", "Our DFT code, r²SCAN single point with band energies (12 atoms, 128 k-points, bands at 4 k-points): 13 s on 4 vCPUs (AMD EPYC).", "Our DFT code, r²SCAN DFPT Γ-point phonons, permittivity and Born charges with their ground state (12 atoms, 90 k-points, further k-points of its own for the field's response): 91 s on 16 vCPUs (AMD EPYC).", "pydefect, finite-size charge corrections, 31 runs: 2 to 3 s each on 4 vCPUs (AMD EPYC), summing to 70 s.", "Its runs, timed or not, include those on the perfect crystal, and the semilocal search for the defect's structures."]}}